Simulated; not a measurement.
{"formula": "Zn2CoAsO6", "space_group": "C2/c", "property": "relaxed structure and formation energy", "method": {"name": "r²SCAN+U (U = 2.3 eV on Co)", "program": "dft", "known_error": "On oxides and halides with a U in our tests, it missed measured formation enthalpies by 0.03 eV per atom and volumes by 1% on average. Its competing phases and elements may have used any of our builds. Put on one zero, their energies agreed within 0.13 meV per atom in nine of ten, but about one magnetic run in fifty ended in another state."}, "notes": ["A learned potential took the relaxation's first steps, and DFT finished it. No distortion of lower symmetry was looked for, except any that an order of spins or orbitals brings, so the crystal may be unstable against one.", "The hull is built from a list of measured and predicted phases of these elements, in the same method. Most of those were relaxed by a learned potential and then loosely by DFT, which in a few left the potential's cell as it was.", "The energies of the metals with a U, and of O₂, F₂ and Cl₂, each have a shift that is fitted to measured formation enthalpies.", "A label such as O1 counts that element's sites, in the structure's order.", "The formation energy is relative to hcp Zn, Co's fitted energy, black As (not its usual form) and O₂'s fitted energy.", "Our list of phases has no other structure of this formula, so none was compared.", "In a compound of low-spin Fe, Co or Ni without moments, the gap in r²SCAN+U can be too wide as well as too narrow."], "values": {"formation_energy_eV_per_atom": -1.532, "energy_above_hull_meV_per_atom": 25, "band_gap_eV": 2.96, "gap_is_direct": false, "least_direct_gap_eV": 3.0, "density_g_per_cm3": 5.93, "volume_Å3_per_atom": 10.09, "magnetic_order": "none", "dimensions_of_bonding": 3, "is_polar": false, "nearest_neighbours_Å": {"As–O": 1.77, "Co–O": 1.88, "Zn–O": 1.91}, "neighbours": {"Zn": "4 O at 1.91 to 1.99 Å [ZnO₄ tetrahedron, angles 102 to 121°]", "Co": "6 O (2 at 1.88, 2 at 1.92 and 2 at 1.93 Å) [CoO₆ octahedron, angles 79 to 100°]", "As": "6 O (2 at 1.77, 2 at 1.82 and 2 at 1.98 Å) [AsO₆ octahedron, uneven bonds, angles 79 to 99°]", "O1": "1 As at 1.82 Å, 1 Co at 1.88 Å and 1 Zn at 1.91 Å", "O2": "2 Co at 1.92 and 1.93 Å, 1 As at 1.98 Å and 1 Zn at 1.99 Å", "O3": "1 As at 1.77 Å and 2 Zn at 1.94 and 1.96 Å"}, "shortest_distances_of_other_pairs_Å": {"Co–Co": 2.87, "Zn–Zn": 3.01, "Zn–Co": 3.27}, "lowest_mixture_of_other_formulas": [{"formula": "Zn3(AsO4)2", "space_group": "P2_1/c", "share_of_atoms": 0.65, "formation_energy_eV_per_atom": -1.62, "structure_is_from": "the Materials Project"}, {"formula": "ZnCo2O4", "space_group": "Fd-3m", "share_of_atoms": 0.35, "formation_energy_eV_per_atom": -1.439, "structure_is_from": "the Materials Project"}], "energy_above_that_mixture_meV_per_atom": 25}, "structure": {"cell": {"a": 9.526, "b": 8.59, "c": 4.976, "beta": 97.61}, "sites": [["Zn", "8f", 0.1888, 0.0987, 0.2959], ["Co", "4e", 0, 0.4172, 0.25], ["As", "4e", 0, 0.7621, 0.25], ["O", "8f", 0.102, 0.2665, 0.0816], ["O", "8f", 0.1023, 0.4142, 0.6105], ["O", "8f", 0.1247, 0.1049, 0.6501]], "relaxed_in": "r²SCAN+U (U = 2.3 eV on Co)", "before_relaxation": {"source": "a calculated one from the Alexandria database", "space_group": "C2/c", "cell": {"a": 9.674, "b": 8.72, "c": 5.054, "beta": 97.89}, "sites": [["Zn", "8f", 0.1878, 0.099, 0.2989], ["Co", "4e", 0, 0.4173, 0.25], ["As", "4e", 0, 0.7611, 0.25], ["O", "8f", 0.102, 0.2675, 0.0839], ["O", "8f", 0.1018, 0.4148, 0.6105], ["O", "8f", 0.1257, 0.1051, 0.653]]}}, "notes_on_the_results": {"notes": ["Through its 4 O, Zn shares corners with 2 Zn (Zn–O–Zn 101°), 3 Co and 4 As. Through its 6 O, Co shares edges with 2 Co and 3 As, and corners with 6 Zn. Through its 6 O, As shares edges with 3 Co, and corners with 8 Zn.", "This is the lowest state found from six collinear starts. With the two compared states relaxed and with the full k-points, this state lies 571 meV per Co below parallel spins. Of the final runs with clear moments, the lowest is antiferromagnetic, with moments of up to 3.0 μB, and lies 570 meV per Co above the ground state.", "Occupations of the d shells' natural orbitals, out of 1 for each spin, with U = 2.3 eV on Co: Co, 0.99 × 3, 0.34, 0.32 in both spins.", "A run that starts from free atoms' orbitals, with high parallel spins, ends instead in another insulating state with moments of 1.8 μB. That lies 89 meV per atom above the lowest state that a search of the orbitals finds, with both on a starting guess that a learned potential had relaxed and DFT hadn't.", "The band gap is indirect, from a point near k = (0.58, 0, 0.39) to Γ. The least direct gap lies at a point near k = (0.45, 0, 0.45). Here k is in the reciprocal axes of the conventional cell."]}, "run_times": {"relaxation_and_ground_state": ["The learned potential PET-OMat, first guess at the structure, which DFT may not use (20 atoms): 7 s on 4 vCPUs (Intel Xeon).", "r²SCAN+U single point, 4 runs (20 atoms): from 11 s (30 k-points, light settings) to 62 s (48 k-points, spin-polarised) on 4 vCPUs (Intel Xeon), summing to 2.6 min.", "r²SCAN+U single point, 10 runs: from 6 s (20 atoms, 90 k-points, spin-polarised, light settings) to 29 s (40 atoms, 48 k-points, spin-polarised, light settings) on 16 vCPUs, summing to 2.3 min.", "r²SCAN+U search for the lowest filling of the orbitals, 2 runs (20 atoms, 12 k-points, spin-polarised, light settings): 4.8 to 14 min each on 4 vCPUs (Intel Xeon).", "r²SCAN+U relaxation, 3 runs (7 steps): from 11 s (20 atoms, 48 k-points, spin-polarised) to 24 s (40 atoms, 24 k-points, spin-polarised) on 16 vCPUs, summing to 54 s.", "r²SCAN+U single point with band energies, 3 runs (20 atoms, 196 k-points): from 6 s (bands at 15 k-points) to 19 s (bands at 27 k-points) on 16 vCPUs, summing to 33 s.", "Together these used 2.4 vCPU-hours."]}}